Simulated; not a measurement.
{"formula": "Sr3SmRhO6", "space_group": "R-3c", "property": "barrier to an ion's migration", "of": {"ion": "O", "charge": -2, "mechanism": "vacancy", "path": "the easiest"}, "method": {"name": "r²SCAN in a supercell, on paths from nudged elastic bands in the learned potential PET-OMat", "program": "Our DFT code, with UPET 0.3.1 and ASE 3.30 for the paths", "known_error": "For doubly charged ions in crystals without moments we have compared only four barriers with measurements, which plain r²SCAN missed by 0.1 to 0.3 eV, three of them too low."}, "notes": ["The barrier is the least energy, above the lowest form of one isolated vacancy, at which the hops that were found join into an endless path. The energy to make the vacancy, its binding to other defects, and zero-point motion are left out.", "The supercell has 66 atoms and repeats every 9.8 Å, with the crystal's lattice held. The vacancy is made by removing O²⁻, against a uniform background charge, so no polaron goes with it.", "The potential's own figures come from structures that the learned potential PET-OMat relaxed and DFT didn't. The potential was trained on PBE, and has no notion of charge.", "The limiting hop is that of DFT's path, and needn't be the one that sets the potential's own barrier.", "The search follows a limited number of forms and hops, and can miss a lower path.", "Fixed settings of the search for hops, unless a run says otherwise: BFGS relaxes the defect's forms to 0.015 eV/Å or for 150 steps, whichever comes first. Each hop is first relaxed halfway along, in up to 5 of the roomiest ways past the atoms in between. Only hops that may bear on a barrier, and a few more, get a band, by one of those ways. Another way gets one only if its middle lies below that band's top, so a lower way can be missed. A band starts with 5 to 9 images between its ends, and has springs of 1 eV/Å² and the improved tangent. FIRE moves it to 0.3 eV/Å or for 25 steps, and then, with its top image climbing and looser limits for the others, to 0.04 eV/Å or for 80 steps. A band that passes a resting place is split there. A top image that hasn't settled is then moved on its own, by BFGS. A hop is given up if its ends relax to other places, if over 0.12 eV/Å is left on its top image, or if an atom jumps over 2.2 Å between images. In a larger cell BFGS relaxes each form and saddle to 0.01 eV/Å or for 110 steps, with a saddle kept from moving along its unstable mode, or along its band if none is found. It counts as lost there if its fastest atom's distance to one of its 4 nearest neighbours changes by over 0.3 Å. Any band still running 120 minutes into the search is stopped, and so is any relaxation at 180 minutes.", "Fixed settings of the denser bands in PET-OMat: up to 12 hops that still have no saddle, and may decide the easiest path or the barrier that was asked for, get such bands from two starts, and keep the lower. Those have 7 to 35 images between their ends, whatever number the run has set, and springs of 5 eV/Å². FIRE moves them whole for up to 250 steps, and only then do their top images climb, by BFGS. They are given up 220 minutes into the search, and in this potential the search's other two limits on time are 180 minutes longer than usual.", "Fixed settings of DFT's correction of a hop: it takes up to 10 quasi-Newton steps, which start from the potential's force constants and move no atom over 0.2 Å. They end once the next is predicted to change the energy by under 0.02 eV, or 0.06 after the last that is allowed, and that change is added. A saddle whose first forces reach 0.15 eV/Å (rms) is also tested by a step off it, if any step is left.", "The remaining notes are on the crystal's structure and ground state.", "Sm is calculated as trivalent, with its 4f electrons held in the core, so their moment and levels are left out. Its PAW file is pslibrary's, regenerated with an added f projector that was set by agreement with VASP.", "Sm's empty 4f level may really lie below the conduction band, and narrow the gap.", "The gap in r²SCAN is usually too narrow, unless a real 4f level lies inside it."], "caution": "Some of these results are doubtful; see the notes after them.", "values": {"barrier_eV": 0.91, "path_crosses_the_crystal": "in the ab plane", "hops_calculated_in_DFT": [{"between": "two O sites", "length_Å": 2.91, "direction": "in the ab plane", "saddle_above_the_lowest_form_eV": 0.84}, {"between": "two O sites", "length_Å": 3.18, "saddle_above_the_lowest_form_eV": 0.91}, {"between": "two O sites", "length_Å": 3.04, "saddle_above_the_lowest_form_eV": 1.41}, {"between": "two O sites", "length_Å": 3.25, "saddle_above_the_lowest_form_eV": 1.43}], "neighbours_of_the_moving_ion": {"at_the_limiting_saddle": "2 Sr at 2.36 Å and 2 Sm at 2.72 to 2.80 Å", "nearest_other_atom_there": "Sr at 3.13 Å", "nearest_Sr_there_had_they_not_moved": "2.07 Å", "nearest_Sr_when_it_is_on_its_lattice_site": "4 at 2.55 to 2.74 Å"}, "by_the_learned_potential_alone": {"barrier_without_size_correction_eV": 1.74, "energies_along_the_limiting_hop_without_size_correction_eV": [0.0, 0.26, 0.9, 1.03, 0.93, 0.31, 0.02], "limiting_hop_bows_by_Å": 0.0}}, "structure": {"cell": {"a": 9.808, "c": 11.466}, "sites": [["Sr", "18e", 0.3698, 0, 0.25], ["Sm", "6a", 0, 0, 0.25], ["Rh", "6b", 0, 0, 0], ["O", "36f", 0.0235, 0.1816, 0.3908]], "relaxed_in": "r²SCAN", "starting_structure": "a calculated one from the Materials Project"}, "ground_state": {"method": "r²SCAN", "program": "our DFT code", "energy_above_hull_meV_per_atom": 0, "magnetic_order_without_4f_moments": "none"}, "notes_on_the_results": {"notes": ["The barrier isn't corrected for the strain between the defect and its periodic copies, which is often worth 0.1 eV. The potential's correction, from a cell of 198 atoms (15.1 Å), wasn't applied, since the potential misses r²SCAN's energy for a form or saddle here by over 0.2 eV. With the larger cell's energies, the potential's own barrier would go from 1.74 to 1.65 eV. No elastic band was run there, and its forms and saddles were only relaxed again, so one of them may have turned into another. By a sum over point charges, the charge's interaction with its copies makes the barrier too high by about 0.7 eV divided by the static permittivity, which wasn't calculated.", "On the potential's vacancy and saddle, r²SCAN found forces of 0.40 eV/Å (rms). Relaxing them in r²SCAN moved atoms by up to 0.30 Å. That took 4 steps for the vacancy and 4 steps for the saddle.", "Of 8 candidate hops, the potential has a finished band for 7. With no correction for the cell's size, it has the limiting hop's top at 1.03 eV. The lowest hops that this calculation left to the potential are one of 3.01 Å, with its top at 2.46 eV; one of 3.76 Å along ⟨201⟩, at 2.61 eV; one of 4.20 Å, at 3.26 eV. Those with no finished band include one of 4.19 Å, whose roughly relaxed middle lies at 5.01 eV.", "Joining hops into one network in all three directions takes 1.41 eV, by a calculation that rests partly on structures which only the potential relaxed.", "To the potential this lattice is squeezed, with a mean pressure of 2.8 GPa, which can shift its own values.", "In the supercell the potential has 1.76 eV for the saddle that limits its own easiest path, and on the same structures, with no atom moved, a second potential, MACE-MPA-0, has 1.70 eV."]}, "run_times": {"this_property": ["The learned potential PET-OMat, relaxations and nudged elastic bands for a vacancy's hops, then single points of the smaller cell in MACE-MPA-0 (65 atoms, at least 7 paths, minima and saddles relaxed again with 197 atoms): 2.4 min on 16 vCPUs (AMD EPYC).", "The learned potential PET-OMat, finite-difference Hessian to precondition DFT's steps, 5 runs (65 atoms): 92 s to 1.8 min each on 4 vCPUs (AMD EPYC), summing to 8.0 min.", "Our DFT code, r²SCAN single point, 32 runs (65 atoms, 1 k-point, charged cell): 18 to 42 s each on 4 vCPUs, summing to 17 min.", "Together these used 2.3 vCPU-hours."]}}